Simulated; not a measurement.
{"formula": "YbBi2O4Cl", "space_group": "P4/mmm", "property": "band gap and magnetic moments under pressure", "method": {"name": "r²SCAN, from cells of slightly less and more volume with the shape and atoms relaxed, at 0 K", "program": "dft", "known_error": "In our tests of r²SCAN on nine mostly stiff crystals without moments, the gap's dE/d ln V was on average 1.0 eV from the measured one and its dE/dP 7 meV per GPa, though a soft crystal's error per GPa can be many times that, and those tests say nothing of a magnet's slopes."}, "notes": ["The slopes leave out spin–orbit coupling, which can change them.", "The remaining notes are on the crystal's structure and ground state.", "r²SCAN binds trivalent Yb too weakly, by about 0.6 eV for each Yb atom beyond its usual error, and divalent YbCl₂ by 0.4, in our tests against measurement. It also puts Yb's filled 4f levels too high, which narrows the gap of a compound of divalent Yb or closes it.", "Beside the open 4f shell of trivalent Ce, Eu or Yb, the gap in r²SCAN usually opens at the 4f levels, and was 4 to 8 times too narrow in our tests on five oxides.", "With spin–orbit coupling a gap in r²SCAN is usually too narrow, so it needn't be nearer the real one than the gap without.", "r²SCAN can choose the wrong magnetic order, or give one to a crystal that really has none."], "caution": "Some of these results are doubtful; see the notes after them.", "values": {"gap_slope_with_pressure_meV_per_GPa": 7.6, "gap_slope_with_log_volume_eV": -0.54, "least_direct_gap_slope_with_log_volume_eV": -0.58, "log_moment_slope_with_log_volume": -0.05, "hydrostatic_bulk_modulus_GPa": 70.8}, "structure": {"cell": {"a": 3.835, "c": 8.955}, "sites": [["Yb", "1a", 0, 0, 0], ["Bi", "2h", 0.5, 0.5, 0.2762], ["O", "4i", 0, 0.5, 0.1511], ["Cl", "1b", 0, 0, 0.5]], "relaxed_in": "r²SCAN", "starting_structure": "a measured one from the Crystallography Open Database"}, "ground_state": {"method": "r²SCAN", "program": "dft", "energy_above_hull_meV_per_atom": 0, "band_gap_eV": 0.94, "band_gap_with_spin_orbit_eV": 0.81, "magnetic_order": "antiferromagnetic"}, "notes_on_the_results": {"notes": ["With 2% less and more volume (steps of 0.02 in ln V), and the shape and atoms relaxed, in the same magnetic order, the pressure changes by +1.50 and −1.33 GPa, which is a bulk modulus of 70.8 GPa. Each 1% of volume changes a by 0.18% and c by 0.65%.", "The r²SCAN gap changes by +10 meV when squeezed and by −12 meV when stretched, so dE/d ln V is −0.54 eV and dE/dP is 7.6 meV per GPa.", "The least direct gap changes by +11 meV when squeezed and by −12 meV when stretched, so its dE/d ln V is −0.58 eV and its dE/dP is 8.1 meV per GPa.", "The integral of the spin density's size, which is 0.12 μB per atom, changes by +0.10% when squeezed and by −0.09% when stretched, so d ln m/d ln V is −0.05.", "A slope of under 1 eV in the volume is within the method's error, so even its sign is unsure."]}, "run_times": {"this_property": ["r²SCAN relaxation in a fixed cell, 6 runs (16 atoms, 160 k-points, spin-polarised): from 33 s (1 step) to 95 s (5 steps) on 16 vCPUs (AMD EPYC), summing to 6.2 min.", "r²SCAN single point with band energies, 3 runs (16 atoms, 160 k-points, bands at 38 k-points, spin-polarised): 24 to 48 s each on 16 vCPUs (AMD EPYC), summing to 1.9 min.", "Together these used 2.2 vCPU-hours."]}}